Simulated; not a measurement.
{"series": "Core levels after adsorption of AlEt3 on monoclinic ZrO₂(-111)", "what_changes": "how the surface is ended", "about": "These values are gathered from the members' own records, and the series may have further members that aren't given here. A pair of members is compared in the methods that have both. The methods disagree on it if two put it in opposite orders, each by more than any stated margin, and it's otherwise too close to tell if one is within that margin. Signs are counted likewise. A percentage is null where the mean size is within the margin. Agreement between methods doesn't show that they're right.", "quantities": [{"quantity": "Al 2p3/2 binding energy from the clean face's vacuum level, in eV", "methods_and_checks": ["Plane-wave PAW DFT in VASP 6.6.1, as the difference of total energies with and without a core hole, corrected on a surface for the hole's periodic images. Each functional takes the same structure, which r²SCAN+rVV10 in our DFT code relaxed, mostly from a learned potential's proposal. Each element's binding energies are tied to one measured line, so the functionals' agreement on their size shows little, and it's their changes between members that test them. The runs have a frozen core, and on our test molecules r²SCAN's 2p shifts of Al, Si, P and S were on average 6 to 7% larger than all-electron PySCF's, by up to 0.6 eV, and some metals' were off by as large a share or more. A small shift whose initial- and final-state parts nearly cancel can be off by a larger one. A member with unlike atoms of an element gives the sort that its note names. Unless the quantity names an element, that atom can be of another element from one member to the next, as the one that binds comes first. Outside metals each face has its own zero, its vacuum level, so a change of binding energy between faces includes that of their potentials, and spectra wouldn't show it as it stands. Members can differ in their site and coverage, and their own records have the known errors."], "members": [{"member": "bare monoclinic ZrO₂(-111)", "note": "2p3/2 of Al in AlEt3, bonded to 3 C, and to O of the surface; its sort is unchecked against measurements", "r²SCAN": 77.18, "HSE06": 77.12, "PBEsol": 77.12}, {"member": "hydroxylated monoclinic ZrO₂(-111), with 4.5 bridging OH per nm²", "note": "2p3/2 of Al in AlEt3, bonded to 3 C, and to O of the surface; its sort is unchecked against measurements", "r²SCAN": 76.66, "HSE06": 76.59, "PBEsol": 76.59}], "agreement": {"margin": 0.1, "all methods": {"on_each_member's_sign": {"agree": 2, "disagree": 0}, "on_each_pair's_order": {"agree": 1, "disagree": 0}}, "HSE06 against r²SCAN": {"on_each_member's_sign": {"agree": 2, "disagree": 0}, "on_each_pair's_order": {"agree": 1, "disagree": 0}, "mean_difference": -0.065, "mean_absolute_difference_as_percent_of_the_mean_size": 0.1, "mean_absolute_difference_in_changes_between_members_as_percent_of_their_mean_size": 1.9}, "PBEsol against r²SCAN": {"on_each_member's_sign": {"agree": 2, "disagree": 0}, "on_each_pair's_order": {"agree": 1, "disagree": 0}, "mean_difference": -0.065, "mean_absolute_difference_as_percent_of_the_mean_size": 0.1, "mean_absolute_difference_in_changes_between_members_as_percent_of_their_mean_size": 1.9}}}, {"quantity": "shift from free AlEt3's Al bonded to 3 C, in eV", "methods_and_checks": ["Plane-wave PAW DFT in VASP 6.6.1, as the difference of total energies with and without a core hole, corrected on a surface for the hole's periodic images. Each functional takes the same structure, which r²SCAN+rVV10 in our DFT code relaxed, mostly from a learned potential's proposal. Each element's binding energies are tied to one measured line, so the functionals' agreement on their size shows little, and it's their changes between members that test them. The runs have a frozen core, and on our test molecules r²SCAN's 2p shifts of Al, Si, P and S were on average 6 to 7% larger than all-electron PySCF's, by up to 0.6 eV, and some metals' were off by as large a share or more. A small shift whose initial- and final-state parts nearly cancel can be off by a larger one. A member with unlike atoms of an element gives the sort that its note names. Unless the quantity names an element, that atom can be of another element from one member to the next, as the one that binds comes first. Outside metals each face has its own zero, its vacuum level, so a change of binding energy between faces includes that of their potentials, and spectra wouldn't show it as it stands. Members can differ in their site and coverage, and their own records have the known errors."], "members": [{"member": "bare monoclinic ZrO₂(-111)", "note": "2p3/2 of Al in AlEt3, bonded to 3 C, and to O of the surface; counted from free AlEt3's Al bonded to 3 C; its sort is unchecked against measurements", "r²SCAN": -1.72, "HSE06": -1.76, "PBEsol": -1.76}, {"member": "hydroxylated monoclinic ZrO₂(-111), with 4.5 bridging OH per nm²", "note": "2p3/2 of Al in AlEt3, bonded to 3 C, and to O of the surface; counted from free AlEt3's Al bonded to 3 C; its sort is unchecked against measurements", "r²SCAN": -2.25, "HSE06": -2.29, "PBEsol": -2.29}], "agreement": {"margin": 0.1, "all methods": {"on_each_member's_sign": {"agree": 2, "disagree": 0}, "on_each_pair's_order": {"agree": 1, "disagree": 0}}, "HSE06 against r²SCAN": {"on_each_member's_sign": {"agree": 2, "disagree": 0}, "on_each_pair's_order": {"agree": 1, "disagree": 0}, "mean_difference": -0.04, "mean_absolute_difference_as_percent_of_the_mean_size": 2.0, "mean_absolute_difference_in_changes_between_members_as_percent_of_their_mean_size": 0.0}, "PBEsol against r²SCAN": {"on_each_member's_sign": {"agree": 2, "disagree": 0}, "on_each_pair's_order": {"agree": 1, "disagree": 0}, "mean_difference": -0.04, "mean_absolute_difference_as_percent_of_the_mean_size": 2.0, "mean_absolute_difference_in_changes_between_members_as_percent_of_their_mean_size": 0.0}}}, {"quantity": "C 1s binding energy from the clean face's vacuum level, in eV", "methods_and_checks": ["Plane-wave PAW DFT in VASP 6.6.1, as the difference of total energies with and without a core hole, corrected on a surface for the hole's periodic images. Each functional takes the same structure, which r²SCAN+rVV10 in our DFT code relaxed, mostly from a learned potential's proposal. Each element's binding energies are tied to one measured line, so the functionals' agreement on their size shows little, and it's their changes between members that test them. The runs have a frozen core, and on our test molecules r²SCAN's 2p shifts of Al, Si, P and S were on average 6 to 7% larger than all-electron PySCF's, by up to 0.6 eV, and some metals' were off by as large a share or more. A small shift whose initial- and final-state parts nearly cancel can be off by a larger one. A member with unlike atoms of an element gives the sort that its note names. Unless the quantity names an element, that atom can be of another element from one member to the next, as the one that binds comes first. Outside metals each face has its own zero, its vacuum level, so a change of binding energy between faces includes that of their potentials, and spectra wouldn't show it as it stands. Members can differ in their site and coverage, and their own records have the known errors."], "members": [{"member": "bare monoclinic ZrO₂(-111)", "note": "1s of C in AlEt3, bonded to 2 H, C and Al, and to Zr of the surface; its sort is unchecked against measurements", "r²SCAN": 288.6, "HSE06": 288.64, "PBEsol": 288.72}, {"member": "hydroxylated monoclinic ZrO₂(-111), with 4.5 bridging OH per nm²", "note": "1s of C in AlEt3, bonded to 2 H, C and Al, and to Zr of the surface; its sort is unchecked against measurements", "r²SCAN": 288.14, "HSE06": 288.19, "PBEsol": 288.22}], "agreement": {"margin": 0.1, "all methods": {"on_each_member's_sign": {"agree": 2, "disagree": 0}, "on_each_pair's_order": {"agree": 1, "disagree": 0}}, "HSE06 against r²SCAN": {"on_each_member's_sign": {"agree": 2, "disagree": 0}, "on_each_pair's_order": {"agree": 1, "disagree": 0}, "mean_difference": 0.045, "mean_absolute_difference_as_percent_of_the_mean_size": 0.0, "mean_absolute_difference_in_changes_between_members_as_percent_of_their_mean_size": 2.2}, "PBEsol against r²SCAN": {"on_each_member's_sign": {"agree": 2, "disagree": 0}, "on_each_pair's_order": {"agree": 1, "disagree": 0}, "mean_difference": 0.1, "mean_absolute_difference_as_percent_of_the_mean_size": 0.0, "mean_absolute_difference_in_changes_between_members_as_percent_of_their_mean_size": 8.7}}}, {"quantity": "shift from free AlEt3's C bonded to 2 H, C and Al, in eV", "methods_and_checks": ["Plane-wave PAW DFT in VASP 6.6.1, as the difference of total energies with and without a core hole, corrected on a surface for the hole's periodic images. Each functional takes the same structure, which r²SCAN+rVV10 in our DFT code relaxed, mostly from a learned potential's proposal. Each element's binding energies are tied to one measured line, so the functionals' agreement on their size shows little, and it's their changes between members that test them. The runs have a frozen core, and on our test molecules r²SCAN's 2p shifts of Al, Si, P and S were on average 6 to 7% larger than all-electron PySCF's, by up to 0.6 eV, and some metals' were off by as large a share or more. A small shift whose initial- and final-state parts nearly cancel can be off by a larger one. A member with unlike atoms of an element gives the sort that its note names. Unless the quantity names an element, that atom can be of another element from one member to the next, as the one that binds comes first. Outside metals each face has its own zero, its vacuum level, so a change of binding energy between faces includes that of their potentials, and spectra wouldn't show it as it stands. Members can differ in their site and coverage, and their own records have the known errors."], "members": [{"member": "bare monoclinic ZrO₂(-111)", "note": "1s of C in AlEt3, bonded to 2 H, C and Al, and to Zr of the surface; counted from free AlEt3's C bonded to 2 H, C and Al; its sort is unchecked against measurements", "r²SCAN": -0.77, "HSE06": -0.75, "PBEsol": -0.76}, {"member": "hydroxylated monoclinic ZrO₂(-111), with 4.5 bridging OH per nm²", "note": "1s of C in AlEt3, bonded to 2 H, C and Al, and to Zr of the surface; counted from free AlEt3's C bonded to 2 H, C and Al; its sort is unchecked against measurements", "r²SCAN": -1.22, "HSE06": -1.2, "PBEsol": -1.26}], "agreement": {"margin": 0.1, "all methods": {"on_each_member's_sign": {"agree": 2, "disagree": 0}, "on_each_pair's_order": {"agree": 1, "disagree": 0}}, "HSE06 against r²SCAN": {"on_each_member's_sign": {"agree": 2, "disagree": 0}, "on_each_pair's_order": {"agree": 1, "disagree": 0}, "mean_absolute_difference_as_percent_of_the_mean_size": 2.0, "mean_absolute_difference_in_changes_between_members_as_percent_of_their_mean_size": 0.0}, "PBEsol against r²SCAN": {"on_each_member's_sign": {"agree": 2, "disagree": 0}, "on_each_pair's_order": {"agree": 1, "disagree": 0}, "mean_difference": -0.015, "mean_absolute_difference_as_percent_of_the_mean_size": 2.5, "mean_absolute_difference_in_changes_between_members_as_percent_of_their_mean_size": 11.1}}}, {"quantity": "shift from free AlEt3's C bonded to 3 H and C, in eV", "methods_and_checks": ["Plane-wave PAW DFT in VASP 6.6.1, as the difference of total energies with and without a core hole, corrected on a surface for the hole's periodic images. Each functional takes the same structure, which r²SCAN+rVV10 in our DFT code relaxed, mostly from a learned potential's proposal. Each element's binding energies are tied to one measured line, so the functionals' agreement on their size shows little, and it's their changes between members that test them. The runs have a frozen core, and on our test molecules r²SCAN's 2p shifts of Al, Si, P and S were on average 6 to 7% larger than all-electron PySCF's, by up to 0.6 eV, and some metals' were off by as large a share or more. A small shift whose initial- and final-state parts nearly cancel can be off by a larger one. A member with unlike atoms of an element gives the sort that its note names. Unless the quantity names an element, that atom can be of another element from one member to the next, as the one that binds comes first. Outside metals each face has its own zero, its vacuum level, so a change of binding energy between faces includes that of their potentials, and spectra wouldn't show it as it stands. Members can differ in their site and coverage, and their own records have the known errors."], "members": [{"member": "bare monoclinic ZrO₂(-111)", "note": "1s of C in AlEt3, bonded to 3 H and C; the mean of 1 at -1.14 and 2 at -0.74 in r²SCAN; counted from free AlEt3's C bonded to 3 H and C; its sort is unchecked against measurements", "r²SCAN": -0.87, "HSE06": -0.86, "PBEsol": -0.91}, {"member": "hydroxylated monoclinic ZrO₂(-111), with 4.5 bridging OH per nm²", "note": "1s of C in AlEt3, bonded to 3 H and C; the mean of 2 at -1.26 and 1 at -1.07 in r²SCAN; counted from free AlEt3's C bonded to 3 H and C; its sort is unchecked against measurements", "r²SCAN": -1.19, "HSE06": -1.19, "PBEsol": -1.2}], "agreement": {"margin": 0.1, "all methods": {"on_each_member's_sign": {"agree": 2, "disagree": 0}, "on_each_pair's_order": {"agree": 1, "disagree": 0}}, "HSE06 against r²SCAN": {"on_each_member's_sign": {"agree": 2, "disagree": 0}, "on_each_pair's_order": {"agree": 1, "disagree": 0}, "mean_difference": 0.005, "mean_absolute_difference_as_percent_of_the_mean_size": 0.5, "mean_absolute_difference_in_changes_between_members_as_percent_of_their_mean_size": 3.1}, "PBEsol against r²SCAN": {"on_each_member's_sign": {"agree": 2, "disagree": 0}, "on_each_pair's_order": {"agree": 1, "disagree": 0}, "mean_difference": -0.025, "mean_absolute_difference_as_percent_of_the_mean_size": 2.4, "mean_absolute_difference_in_changes_between_members_as_percent_of_their_mean_size": 9.4}}}, {"quantity": "shift from the substrate's own line, of a surface atom that the species has changed, in eV", "methods_and_checks": ["Plane-wave PAW DFT in VASP 6.6.1, as the difference of total energies with and without a core hole, corrected on a surface for the hole's periodic images. Each functional takes the same structure, which r²SCAN+rVV10 in our DFT code relaxed, mostly from a learned potential's proposal. Each element's binding energies are tied to one measured line, so the functionals' agreement on their size shows little, and it's their changes between members that test them. The runs have a frozen core, and on our test molecules r²SCAN's 2p shifts of Al, Si, P and S were on average 6 to 7% larger than all-electron PySCF's, by up to 0.6 eV, and some metals' were off by as large a share or more. A small shift whose initial- and final-state parts nearly cancel can be off by a larger one. A member with unlike atoms of an element gives the sort that its note names. Unless the quantity names an element, that atom can be of another element from one member to the next, as the one that binds comes first. Outside metals each face has its own zero, its vacuum level, so a change of binding energy between faces includes that of their potentials, and spectra wouldn't show it as it stands. Members can differ in their site and coverage, and their own records have the known errors."], "members": [{"member": "bare monoclinic ZrO₂(-111)", "note": "3d5/2 of surface Zr bonded to 6 O, and to C of the species; its sort is unchecked against measurements", "r²SCAN": 0.0, "HSE06": 0.01, "PBEsol": -0.03}, {"member": "hydroxylated monoclinic ZrO₂(-111), with 4.5 bridging OH per nm²", "note": "3d5/2 of surface Zr bonded to 6 O, and to C of the species; its own record has a doubt; its sort is unchecked against measurements. Its energy was slow to settle, probably as electrons drifted into a level that the hole pulls down, so every functional's value may include some or all of that transfer.", "HSE06": 0.07, "PBEsol": 0.01}]}]}